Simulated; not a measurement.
{"formula": "CaCuGa", "space_group": "Imm2", "property": "electric field gradients and quadrupole couplings", "method": {"name": "r²SCAN", "program": "dft", "known_error": "In our tests on 74 crystals, 83 quadrupole couplings of various elements lay typically 10% from the measured ones, and within 25% four times in five, though small ones can be far off."}, "notes": ["The gradients are for atoms at rest. Vzz is the tensor's principal value of largest size. A coupling is the size of eQVzz/h, for the isotope's tabulated quadrupole moment Q (Stone, IAEA, INDC(NDS)-0833, 2021). A site's number counts its element's sites in the structure's order."], "caution": "Some of these results are doubtful; see the notes after them.", "values": {"sites": {"Ca1": {"Vzz_1e21_V_per_m2": 0.84, "asymmetry": 0.56, "isotope": "43Ca", "quadrupole_coupling_size_MHz": 0.828, "highest_NQR_line_MHz": 0.172}, "Ca2": {"Vzz_1e21_V_per_m2": -1.15, "asymmetry": 0.97, "isotope": "43Ca", "quadrupole_coupling_size_MHz": 1.14, "highest_NQR_line_MHz": 0.219}, "Cu": {"Vzz_1e21_V_per_m2": 3.68, "asymmetry": 0.46, "Vzz_axis": "at 79° to its shortest bond (to Ga)", "isotope": "63Cu", "quadrupole_coupling_size_MHz": 19.6, "highest_NQR_line_MHz": 10.1}, "Ga": {"Vzz_1e21_V_per_m2": 1.62, "asymmetry": 0.96, "isotope": "69Ga", "quadrupole_coupling_size_MHz": 6.69, "highest_NQR_line_MHz": 3.82}}}, "structure": {"cell": {"a": 4.42, "b": 7.198, "c": 7.335}, "sites": [["Ca", "2a", 0, 0, 0], ["Ca", "2b", 0, 0.5, 0.1065], ["Cu", "4d", 0, 0.1898, 0.3883], ["Ga", "4d", 0, 0.3144, 0.7171]], "relaxed_in": "r²SCAN", "starting_structure": "a guess, made by putting other elements into another crystal's structure, and relaxing or resizing it with learned potentials"}, "ground_state": {"method": "r²SCAN", "program": "dft", "energy_above_hull_meV_per_atom": 0, "magnetic_order": "none"}, "notes_on_the_results": {"notes": ["By Löwdin's projections, Cu's d orbitals hold 9.74 electrons, and dxy + dx²−y² − (dxz + dyz)/2 − dz² is −0.04, with z along the axis of Vzz. These counts move charge from anions to cations, so they compare only between sites with like neighbours, and to about 0.03 electron. A positive imbalance makes Vzz more positive, but uneven p orbitals, which aren't counted, often outweigh it.", "At Ca1, Ca2 and Ga, a coarser mesh of k-points may change the gradient by up to a quarter, or by 0.04 × 10²¹ V/m² where it is small.", "Where the asymmetry is near 1, Vzz's sign and axis say little."]}, "run_times": {"this_property": ["r²SCAN single point with electric field gradients, 2 runs (6 atoms): 19 s (2,048 k-points) and 29 s (4,000 k-points) on 16 vCPUs (AMD EPYC).", "r²SCAN single point (6 atoms, 768 k-points): 32 s on 4 vCPUs (AMD EPYC).", "Together these used 15 vCPU-minutes."]}}